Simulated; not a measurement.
{"formula": "Tb6Al3Si", "space_group": "I4/mcm", "property": "magnetic ground state among collinear orders", "method": {"name": "r²SCAN", "program": "our DFT code", "known_error": "On metals with no moment on V to Ni or in an f shell in our tests, it told rightly whether a magnet has a net moment or is an antiferromagnet in 4 of 7, gave moments to 7 of 18 that have no magnetic order, and made weak magnets' moments several times too large. Its competing phases and elements may have used any of our builds. Put on one zero, their energies agreed within 0.13 meV per atom in nine of ten, but about one magnetic run in fifty ended in another state."}, "notes": ["The moments are spins alone, and a site's is that within a sphere whose radius is about 0.4 of its atom's shortest bond.", "A label such as Tb2 counts that element's sites, in the structure's order.", "The polarisation is averaged over about 0.1 eV.", "Tb is calculated as trivalent, with its 4f electrons held in the core, so their moment and levels are left out. Its PAW file is pslibrary's, regenerated with an added f projector that was set by agreement with VASP."], "caution": "Some of these results are doubtful; see the notes after them.", "structure": {"cell": {"a": 11.62, "c": 15.285}, "sites": [["Tb", "8g", 0, 0.5, 0.1493], ["Tb", "8h", 0.1678, 0.6678, 0], ["Tb", "32m", 0.064, 0.1958, 0.1343], ["Al", "8h", 0.3807, 0.8807, 0], ["Al", "16l", 0.1787, 0.6787, 0.2042], ["Si", "4a", 0, 0, 0.25], ["Si", "4c", 0, 0, 0]], "relaxed_in": "r²SCAN", "starting_structure": "a calculated one from the Materials Project"}, "values": {"magnetic_order_without_4f_moments": "ferromagnetic", "kind_of_order_is_decided_in_this_method": false, "net_moment_without_4f_moments_μB_per_formula_unit": 0.52, "magnetisation_without_4f_moments_T": 0.023, "site_moments_without_4f_moments_μB": {"Tb2": 0.07, "Tb3": 0.03, "Si2": -0.07}, "spin_polarisation_at_fermi_level_percent_without_4f_moments": 10, "list_of_orders": [{"order": "parallel spins", "energy_meV_per_magnetic_atom": 0}, {"order": "no moments", "energy_meV_per_magnetic_atom": 15.1}]}, "ground_state": {"method": "r²SCAN", "program": "our DFT code", "energy_above_hull_meV_per_atom": 33}, "notes_on_the_results": {"notes": ["By their coarse meshes of k-points, the list's energies can be several meV off.", "The magnetic order is undecided, since a rougher run with opposed spins, which are slight within the atomic spheres, ended near or below parallel spins and wasn't followed up. The values are for the lowest of the other states. DFT often gives a metal weak moments, outside its 4f shells, that the real one lacks, so this one's may not be real. In the real crystal, ordered 4f spins can induce such weak moments, and set their order.", "No state is clearly lower than this one, of those found from seven collinear starts. The list's distances and energies, per magnetic atom, are from rougher runs with fewer k-points, on the structure relaxed from parallel spins. With the full k-points, and relaxed only where that promised a gain, the best other state lies 11.9 meV per magnetic atom higher. Most of the moment lies outside the spheres of the atoms that count as magnetic, so these energies aren't couplings between those atoms' spins. One rougher run, whose opposed spins are slight within the atomic spheres, ended 1.9 meV per magnetic atom above parallel spins, and isn't counted among the other states. So parallel spins may lead by less or not at all. The atoms that count as magnetic here are 1/6 of the Tb."]}}